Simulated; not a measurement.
{"formula": "Cs3P6N11", "space_group": "P4_132", "property": "orbital make-up of the electronic states", "method": {"name": "r²SCAN, with Löwdin's projections of the states", "program": "our DFT code", "known_error": "In our tests on 61 crystals, our DFT code and VASP agreed within 0.05 eV on a centre and 1 point on a share nine times in ten, but another choice of orbitals often changes a share by 10 to 60% of itself, and typically moves a centre by 0.1 eV, or by 0.3 for an early metal's d and 0.7 for a metal's p."}, "notes": ["Our DFT code projects the states on free atoms' orbitals, made orthogonal by Löwdin's method, and our own script averages over energy, so counts and shares are approximate.", "A shell's centre is the mean energy of the middle 80% of its filled states, over all its element's atoms, and its marks are the means around their 10% and 90% points. Its count includes its share of the bonds, so a formally empty shell has one too.", "Energies are from the valence-band top, and states are counted down to −12 eV, or −17 for Cs 5p. A shell may have gaps between its marks, so its centre is a mean and needn't be a level. Weight in a distant band can pull a mark far out, and the centre too.", "The shares of the highest filled and the lowest empty state are means over any states that are degenerate with them. Those within 0.3 eV can differ, since a flatter band nearby can outweigh that state.", "The empty d shell of Cs isn't projected on, so the other atoms' shares take in part of that weight.", "These states are calculated without spin–orbit coupling, which would split Cs 5p.", "The remaining notes are on the crystal's structure and ground state.", "The gap in r²SCAN is typically 20 to 30% too narrow, by our tests."], "caution": "Some of these results are doubtful; see the notes after them.", "values": {"filled_shells": {"Cs 5p": {"electrons_per_atom": 6.0, "centre_eV": -7.45, "lower_mark_eV": -8.3, "upper_mark_eV": -6.3}, "P 3p": {"electrons_per_atom": 1.5, "centre_eV": -6.85, "lower_mark_eV": -10.1, "upper_mark_eV": -2.7}, "N 2p": {"electrons_per_atom": 4.4, "centre_eV": -3.48, "lower_mark_eV": -8.8, "upper_mark_eV": -0.8}}, "shares_within_0.3_eV_of_the_valence_band_top_percent": {"N 2p": 93, "P 3p": 2, "the rest": 5}, "shares_within_0.3_eV_of_the_conduction_band_bottom_percent": {"P 3p": 17, "N 2p": 6, "the rest": 77}, "shares_of_the_highest_filled_state_percent": {"N 2p": 94, "P 3p": 1, "the rest": 4}, "shares_of_the_lowest_empty_state_percent": {"P 3p": 7, "N 2p": 3, "the rest": 91}}, "structure": {"cell": {"a": 10.682}, "sites": [["Cs", "4a", 0.375, 0.375, 0.375], ["Cs", "8c", 0.7711, 0.7711, 0.7711], ["P", "24e", 0.0424, 0.4503, 0.1815], ["N", "8c", 0.1932, 0.1932, 0.1932], ["N", "12d", 0.125, 0.1829, 0.4329], ["N", "24e", 0.0076, 0.3354, 0.2744]], "relaxed_in": "r²SCAN", "starting_structure": "a calculated one from the Materials Project"}, "ground_state": {"method": "r²SCAN", "program": "our DFT code", "energy_above_hull_meV_per_atom": 0, "magnetic_order": "none"}, "notes_on_the_results": {"notes": ["What a shell has below the lowest energy that is counted, as in the 2s bands of N, O and F, is left out, so its count can be short. That limit may run through a band here, so the marks and centres of P 3p may depend on it.", "The highest energy at which Cs 5p holds most of the states is −6.73 eV, with no empty range between that and the next filled states.", "The rest of the states lies in shells that aren't named, such as most elements' outer s, or in no orbital, as between the atoms. At the conduction-band bottom it is so large that the named shells are a poor description. Most metals' empty p shells aren't projected on, so their neighbours' counts and shares take in part of that weight."]}, "run_times": {"this_property": ["Our DFT code, r²SCAN single point with density of states (80 atoms, 3×3×3 k-mesh, 6×6×6 k-mesh for the density of states): 4.8 min on 16 vCPUs (AMD EPYC)."]}}